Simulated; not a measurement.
{"formula": "PaOSI", "space_group": "R3m", "property": "refractive index and optical absorption", "method": {"name": "r²SCAN with spin–orbit coupling, by independent particles, with the shift that would give HSE06's gap without the coupling, and without excitons, local fields or phonons", "program": "dft", "known_error": "In our tests it missed 15 measured gaps of compounds of Tl, Pb or Bi by 0.4 eV on average, mostly too low, and eight refractive indices were 4% too high."}, "notes": ["Each transition is smeared by 0.1 eV, which limits how well an onset is placed.", "The remaining notes are on the crystal's structure and ground state.", "Few compounds of Pa have been made, so a missing competing phase is likelier than usual.", "The ground state's two gaps alone don't show whether spin–orbit coupling has inverted the bands.", "Where empty 5f levels set the gap, that in r²SCAN+rVV10 can be far narrower than a hybrid functional's, and we haven't tested it against measurement.", "With spin–orbit coupling a gap in r²SCAN+rVV10 is usually too narrow, unless the bands are inverted, so it needn't be nearer the real one than the gap without."], "values": {"refractive_index_at_long_wavelengths": 2.84, "electronic_permittivity": 8.09, "refractive_index_at_589_nm": 3.23, "refractive_index_at_589_nm_by_polarisation": {"across c": 3.3, "along c": 3.09}, "birefringence_at_long_wavelengths": 0.232, "birefringence_at_589_nm": 0.204, "abbe_number": null, "onset_of_direct_absorption_at_1_per_μm_eV": 1.3, "onset_above_band_gap_eV": 0.14, "onset_of_direct_absorption_at_10_per_μm_eV": 2.01, "direct_absorption_at_589_nm_per_μm": 12, "efficiency_of_an_ideal_solar_cell_0.5_μm_thick_by_direct_absorption_percent": 27.8}, "structure": {"cell": {"a": 3.861, "c": 21.716}, "sites": [["Pa", "3a", 0, 0, 0], ["O", "3a", 0, 0, 0.3241], ["S", "3a", 0, 0, 0.7416], ["I", "3a", 0, 0, 0.5538]], "relaxed_in": "r²SCAN+rVV10", "starting_structure": "a calculated one from the Alexandria database"}, "ground_state": {"method": "r²SCAN+rVV10", "program": "dft", "energy_above_hull_meV_per_atom": 13, "magnetic_order": "none"}, "notes_on_the_results": {"notes": ["Every transition is moved up by 0.70 eV, which without the coupling would make the least direct gap 1.83 eV, as in HSE06. The coupling narrows r²SCAN's least direct gap by 0.53 eV, to 0.60 eV, which the shift makes 1.30 eV. It narrows r²SCAN's band gap by 0.52 eV, and the same change turns the 1.68 eV in HSE06 into 1.16 eV.", "Some polarisation reaches 1 per μm at 1.30 eV, and at 1.64 eV all of them do, a spread of 0.34 eV. By axis, it is first reached at 1.30 eV across c and 1.64 eV along c.", "Up to 8 eV, the mean ε₂, smoothed by 0.1 eV, has peaks of 7.4 at 3.7 eV and 6.6 at 7.0 eV.", "Light of 589 nm lies above the direct gap, so the index there is the real part of a complex one, which we haven't tested and which can change fast with the wavelength. The mean index doesn't rise from 656 nm to 486, where it is 3.25 and 3.11, so it has no Abbe number.", "Sunlight (AM1.5G) offers 42.0 mA/cm² above the band gap of 1.16 eV, of which a film 500 nm thick on a mirror, with no reflection at its front, absorbs 35.1 by direct transitions. With only the radiative loss of a perfect absorber with that gap, a film's efficiency would be 27.8%. That is as uncertain as the absorption near the edge.", "Without the coupling, by the same functional and shift, absorption would reach 1 per μm at 1.83 eV, which is 0.15 eV above its band gap of 1.68 eV; the spread between polarisations would be 0.11 eV; at 589 nm the absorption would be 14 per μm and the index 3.28; a film's efficiency would be 23.7%.", "Local fields would lower the index and the absorption most for light polarised perpendicular to its layers. In our tests on four layered semiconductors, that index less the one within the layers was 0.2 to 0.6 too high, so a large birefringence may be half the real one, and a small one many times too small or of the wrong sign. The shift exceeds the unshifted direct gap with the coupling, so the strength of the absorption near the edge is uncertain. The coupling could be strong enough here to have inverted the bands, which this crystal's symmetry wouldn't show. If it has, this isn't an ordinary insulator's spectrum. r²SCAN misplaces the f levels of Pa, so the transitions from or to them are unreliable."]}, "run_times": {"this_property": ["r²SCAN single point, 2 runs (4 atoms): 4 s (108 k-points) and 8 s (400 k-points) on 4 vCPUs (Intel Xeon).", "r²SCAN single point with band energies, 2 runs (4 atoms, 256 k-points): 8 s (bands at 29 k-points) and 11 s (bands at 155 k-points) on 4 vCPUs (Intel Xeon).", "HSE06 single point with band energies (4 atoms, 196 k-points, bands at 4 k-points): 77 s on 16 vCPUs (Intel Xeon).", "r²SCAN+SOC single point with band energies (4 atoms, 196 k-points, with a search for the band edges over many further k-points): 4 s on 16 vCPUs (AMD EPYC).", "r²SCAN+SOC ground state and band symmetries (4 atoms, 8×8×8 k-mesh): 24 s on 16 vCPUs (Intel Xeon).", "r²SCAN+SOC single point with independent-particle optics (4 atoms, 500 k-points, 32,000-point k-mesh for the optics, 62 empty bands): 11 min on 32 vCPUs (Intel Xeon).", "r²SCAN single point with independent-particle optics (4 atoms, 500 k-points, 32,000-point k-mesh for the optics, 52 bands): 1.8 min on 16 vCPUs (Intel Xeon).", "r²SCAN single point with independent-particle optics (4 atoms, 432 k-points, 52 bands, k·p interpolation between the k-points): 42 s on 4 vCPUs (Intel Xeon).", "Together these used 7.1 vCPU-hours."]}}